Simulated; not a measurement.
{"formula": "YRh3B2", "space_group": "P6/mmm", "property": "pair of antisites", "of": {"defect": "Rh and Y on each other's sites", "charge": 0}, "method": {"name": "r²SCAN supercell, relaxed in a fixed cell", "program": "dft", "known_error": "It wasn't checked against measurement; in our tests larger cells changed it by up to 0.52 eV, and may change it by more where the two atoms aren't neighbours or leave their sites."}, "notes": ["Two nearby atoms of unlike elements, from among B, Rh and Y, were exchanged in a supercell of 54 atoms that repeats every 9.3 Å, and all atoms were relaxed in the fixed cell."], "structure": {"cell": {"a": 5.394, "c": 3.114}, "sites": [["Y", "1a", 0, 0, 0], ["Rh", "3g", 0.5, 0, 0.5], ["B", "2c", "1/3", "2/3", 0]], "relaxed_in": "r²SCAN", "starting_structure": "a calculated one from the Materials Project"}, "values": {"energy_to_exchange_two_nearby_atoms_eV": 3.3}, "ground_state": {"method": "r²SCAN", "program": "dft", "energy_above_hull_meV_per_atom": 2, "magnetic_order": "none"}, "notes_on_the_results": {"notes": ["The cheapest pair that stays exchanged is Rh–Y (3.11 Å), whose exchange takes 3.30 eV.", "The mean distance to the atoms that were nearest to each site goes from 2.20 to 2.69 Å with Y on Rh's site (4 B, which end at 2.59 to 2.80 Å) and from 3.11 to 3.20 Å with Rh on Y's site (3 Y, 11 Rh and 6 B, which end at 2.63 to 4.31 Å). Those atoms are each site's nearest before the swap, and needn't be so afterwards. The distances that shorten by 0.4 Å or more, to under 3.6 Å, are 1 Rh–Y from 3.11 to 2.63 Å, 1 Rh–Rh from 3.11 to 2.66 Å, 2 Rh–Y from 4.12 to 3.27 Å, 3 B–B from 3.11 to 1.87 Å, 2 Rh–Rh from 4.12 to 3.34 Å, 2 B–B from 3.11 to 2.61 Å and 4 more, which may include new bonds. In all, 1 Y, 2 Rh and 4 B move by 0.6 to 1.0 Å.", "One Y lies 6.2 Å away, about as far as the supercell reaches, yet its bond to one Rh, which is 5.4 Å from the defect, goes from 3.11 to 3.27 Å. So the distortion may be that of the defect and its copies together, and a lone one's may differ. A learned potential (PET-OMat) gave DFT its first guesses, and found no other low minimum by pushing the atoms around this pair, leaving aside any in which it goes back. Also relaxed: B–Rh (4.40 Å), 1.47 eV higher; B–Rh (4.92 Å) from a pushed guess, 2.01 eV higher; B–Rh (4.92 Å) from its first guess, 2.65 eV higher. Part of that comparison is only on the relaxation's coarser k-points. B–Rh (2.20 Å) and B–Y (3.11 Å) don't count, since on relaxing one of the two atoms goes back to its own site. But the exchange of B–Rh (2.20 Å) then leaves another defect, with an atom of B 1.2 Å from the nearest B site. That takes only about 1.9 eV, on the relaxation's k-points and with no further check, so the crystal may disorder more easily than its swap suggests. B–Rh (4.40 Å), which is much dearer, fails a check, so its own energy is unsure. Of the 6 atoms over 4.9 Å away, it moves 1 by more than the 0.5 Å that is allowed. The largest such move is B's 0.58 Å, so the supercell may be too small for it, or the crystal unstable. A further pair was relaxed only with that potential, which puts B–Y (4.40 Å) higher, though it can misrank them."]}, "run_times": {"this_property": ["The learned potential PET-OMat, relaxations of a supercell with an antisite pair, 2 runs (54 atoms, 3 defect positions): 35 to 55 s each on 16 vCPUs (AMD EPYC).", "r²SCAN relaxation in a fixed cell, 8 runs (54 atoms, 3×3×3 k-mesh): from 39 s (6 steps) to 2.7 min (8 steps) on 16 vCPUs, summing to 13 min.", "r²SCAN single point, 14 runs (54 atoms): from 53 s to 2.9 min (both of those: 3×3×3 k-mesh, spin-polarised) on 16 vCPUs, summing to 26 min.", "r²SCAN single point, 2 runs (6 atoms): 5 s (243 k-points) and 13 s (1,944 k-points) on 4 vCPUs (Intel Xeon).", "Together these used 11 vCPU-hours.", "Its runs, timed or not, include those on the perfect crystal."]}}